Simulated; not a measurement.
{"layers_of": "NO", "formula": "NO", "series": "Only the coverage changes.", "face": "tetragonal WSi₂(112)", "about": "Part of a network of reactions for the thermal atomic layer deposition of WSi2 on itself. The slab was cut from the crystal at rev-vdW-DF2's lattice (a = 3.226, c = 7.858 Å), and is 8.4 Å thick, with its lowest 57% of atoms held and Si outermost. In rev-vdW-DF2 it had the lowest surface energy of 19 endings of 9 low-index faces that aren't polar, each in its smallest cell, at chemical potentials midway between those of the film's equilibria with its two neighbouring solids. In rev-vdW-DF2's tests of this slab with Cl, CO and an adatom, a finer k-mesh than the energies' moved an energy of adsorption by up to 0.005 eV (0.3%), a wider cell (where the site was the same) by 0.04 eV (2.4%), and more held layers by 0.09 eV (5.5%), where the percentages are of those energies' mean size. Its outer atoms shift off their symmetric places, in patterns that lie within 0.02 eV a cell of one another. The film is taken to be this form of the crystal, though it may grow in another, or be amorphous.", "method": "Plane-wave PAW DFT in our DFT code. rev-vdW-DF2 made the structures and vibrations, from starts that learned potentials proposed, and r²SCAN+rVV10, optB88-vdW and RPBE are single points on those structures. optB88-vdW is close kin to rev-vdW-DF2, so their agreement shows little. RPBE has no dispersion, so it binds large fragments too weakly, to the slab and to each other. A star marks what is adsorbed. Energies are electronic, with no zero-point energy unless they say so. PET-MAD ran with D3 dispersion. The slab is W24Si60, with its lowest 48 atoms held, in a cell of 1.24 nm² by 25 Å, with a dipole correction. Its k-mesh is 2×2 shifted for structures and 3×3 for energies, which are extrapolated from a Gaussian smearing of 0.2 eV. Each energy had a search for lower electronic states. rev-vdW-DF2's also tested for a magnet, and the other methods have spin only where it found one. Each layer is the lowest that was found with every copy whole and touching the slab, and with no atom of the slab over about 1.8 Å from its site. It has to repeat with the cell, so an order that doesn't fit is missed. Copies may not come within bonding distance, of about 1.25 single bonds, except by metal, Si or B atoms, or as bare P. Nothing here tests a layer against breaking up, or against a compound of the film.", "known_errors": ["Against 9 binding energies of H, O and small molecules on Ru, Rh and Ir, derived from measurements, the mean absolute error was 0.33 eV (29% of the mean size) in rev-vdW-DF2, 0.49 (43%) in r²SCAN+rVV10, 0.33 (29%) in optB88-vdW and 0.29 (25%) in RPBE. In rev-vdW-DF2, all of them were too strong. RPBE's error is mostly that of NH₃ and two alkanes, which it binds too weakly or not at all. In rev-vdW-DF2, 7 differences between them of over 0.2 eV (0.61 on average) were 25% off, and 100% had the right sign. So rev-vdW-DF2 missed our pass mark (0.2 eV and 25%, with differences under 50% off and 85% right in sign). Trends between faces are barely tested. No measured case had a halogen, a precursor or a large ligand, or was on Mo or a compound.", "Against the 7 densest layers seen in vacuum on Ru and Rh, the mean absolute error was 0.10 of a layer (17% of the mean size) in rev-vdW-DF2, 0.14 (23%) in r²SCAN+rVV10, 0.10 (17%) in optB88-vdW and 0.08 (14%) in RPBE. Ours end where one more molecule binds by under 30 kT, partly at assumed temperatures, and Cl's and Br's were 56% and 31% too dense in rev-vdW-DF2, though slow sticking may limit the measured ones. Against 2 measured falls of binding with coverage on Ru, the mean absolute error was 0.18 eV (41% of the mean size) in rev-vdW-DF2, 0.15 (34%) in r²SCAN+rVV10, 0.18 (40%) in optB88-vdW and 0.07 (16%) in RPBE. So rev-vdW-DF2 met our pass mark (20% in the layers, and 0.2 eV and 50% in the falls). No measured case was of a large ligand, or on Mo or a compound.", "For 42 random fragments and faces, a search twice as long from another seed differed by 0.010 eV a copy on average over 216 counts (4% of their mean change with coverage), and 0.24 at worst, where no atom of the slab had moved by over 0.8 Å. Where one had, it was 0.037 eV a copy on average over 69 counts (11% of their mean change with coverage), and 0.23 at worst.", "In 54 random cases with no spin in the narrower cells, VASP's r²SCAN+rVV10 gave the changes in a copy's mean energy with coverage within 0.011 eV of this program's on average (2.4% of their mean size), and 0.05 eV at worst."], "search": "At each count the learned potential PET-MAD began 80 to 112 relaxations, of ordered and random arrangements and of changes to the lowest. Another learned potential also ranked the lowest, with short anneals. DFT relaxed up to 4 of each count, and a lower one may exist.", "reaction": "NO(g) → NO*", "how_to_read": "A further copy's energy is the mean for those added since the row before. Structures have z from the clean slab's highest atom. Only the last listed copy vibrates, with everything else still, and it needn't be a typical one.", "clean_face_in_rev-vdW-DF2": {"sides_Å": [[12.88, 0.0], [-3.26, 9.66]], "repeats_of_its_smallest_cell": 6, "work_function_eV": 4.63, "highest_atoms_Å": "Si 4.67 4.68 -1.62; Si 7.90 1.46 -1.62; Si 11.11 4.68 -1.62; Si 1.46 1.46 -1.62; Si 1.44 7.89 -1.62; Si 7.88 7.90 -1.62; W 7.12 3.92 -1.21; W 10.36 0.70 -1.21; W 0.68 3.92 -1.21; W 3.92 0.70 -1.21; W 3.89 7.14 -1.21; W 10.33 7.14 -1.21; Si 6.29 6.27 -0.50; Si 9.53 3.05 -0.50; Si -0.15 6.27 -0.50; Si 3.09 3.05 -0.50; Si 3.06 9.49 -0.50; Si 9.50 9.49 -0.50; Si 5.70 2.22 0.00; Si 5.67 8.66 0.00; Si 12.14 2.22 0.00; Si -0.76 8.66 0.00; Si 2.47 5.44 0.00; Si 8.91 5.44 0.00"}, "layers": [{"copies": 1, "per_nm²": 0.8, "each_further_copy_eV": {"rev-vdW-DF2": -2.66, "r²SCAN+rVV10": -2.72, "optB88-vdW": -2.71, "RPBE": -1.87, "range": "0.85 eV, 34% of their mean size (0.06 eV without RPBE)", "signs": "agree"}, "in_rev-vdW-DF2": {"copies_by_their_bonds": {"N to 2 Si; O to 1 Si": 1}, "bonds_to_the_slab_Å": {"N–Si": "1.76 to 1.83", "O–Si": "1.73"}, "mean_bader_charge_e": -2.24, "work_function_eV": 4.78, "largest_move_of_a_slab_atom_Å": 0.49, "the_last_copy's_wavenumbers_cm-1": "203 313 432 503 670 756", "structure_Å": "N 0.15 0.62 0.92; O 1.53 0.37 1.30"}}, {"copies": 4, "per_nm²": 3.2, "mean_of_all_copies_eV": {"rev-vdW-DF2": -2.84, "r²SCAN+rVV10": -2.88, "optB88-vdW": -2.92, "RPBE": -2.04}, "in_rev-vdW-DF2": {"copies_by_their_bonds": {"N to 2 Si; O to 1 Si": 4}, "bonds_to_the_slab_Å": {"N–Si": "1.74 to 1.88", "O–Si": "1.72 to 1.75"}, "to_the_nearest_other_copy_Å": "2.80 to 2.97", "mean_bader_charge_e": -2.22, "work_function_eV": 5.6, "largest_move_of_a_slab_atom_Å": 1.34, "the_last_copy's_wavenumbers_cm-1": "209 341 428 497 701 846", "structure_Å": "N 9.64 3.74 0.93; O 11.02 3.53 1.32; N 6.45 1.16 0.88; O 7.73 1.52 1.45; N 3.91 3.41 0.83; O 3.63 4.74 1.34; N 0.29 6.96 0.90; O 1.59 6.65 1.40"}}, {"copies": 6, "per_nm²": 4.8, "mean_of_all_copies_eV": {"rev-vdW-DF2": -2.84, "r²SCAN+rVV10": -2.88, "optB88-vdW": -2.92, "RPBE": -2.02}, "in_rev-vdW-DF2": {"copies_by_their_bonds": {"N to 2 Si; O to 1 Si": 5, "N to 1 Si and 1 W; O to 1 Si": 1}, "bonds_to_the_slab_Å": {"N–Si": "1.77 to 1.80", "N–W": "1.97", "O–Si": "1.69 to 1.74"}, "to_the_nearest_other_copy_Å": "2.63 to 3.01", "mean_bader_charge_e": -2.21, "work_function_eV": 5.9, "largest_move_of_a_slab_atom_Å": 1.34, "the_last_copy_is_bonded": "N to 2 Si; O to 1 Si", "the_last_copy's_wavenumbers_cm-1": "250 315 390 593 690 736", "structure_Å": "N 6.55 1.02 0.87; O 7.82 1.40 1.42; N 9.51 3.79 0.96; O 10.93 3.68 1.28; N 6.64 6.77 0.85; O 8.01 6.43 1.21; N -2.49 8.48 0.28; O -1.57 8.73 1.33; N 4.26 3.30 0.89; O 4.64 4.60 1.42; N 0.77 6.56 0.96; O 0.91 7.89 1.56"}}, {"copies": 8, "per_nm²": 6.4, "mean_of_all_copies_eV": {"rev-vdW-DF2": -2.65, "r²SCAN+rVV10": -2.69, "optB88-vdW": -2.72, "RPBE": -1.8}, "in_rev-vdW-DF2": {"copies_by_their_bonds": {"N to 2 Si; O to 1 Si": 5, "N to 1 Si and 1 W; O to 1 Si": 2, "N to 2 Si and 1 W; O to 1 W": 1}, "bonds_to_the_slab_Å": {"N–Si": "1.74 to 1.82", "N–W": "2.03 to 2.25", "O–Si": "1.68 to 1.77", "O–W": "2.13"}, "to_the_nearest_other_copy_Å": "2.60 to 2.87", "mean_bader_charge_e": -2.13, "work_function_eV": 5.89, "largest_move_of_a_slab_atom_Å": 1.29, "the_last_copy_is_bonded": "N to 2 Si and 1 W; O to 1 W", "the_last_copy's_wavenumbers_cm-1": "232 326 411 455 715 950", "structure_Å": "N 5.18 7.12 0.38; O 5.40 8.14 1.39; N 10.41 3.24 0.97; O 10.17 4.59 1.54; N 3.30 3.70 0.88; O 4.62 3.35 1.35; N 0.01 1.41 1.13; O 1.34 1.76 1.55; N 0.61 6.95 0.82; O 1.98 6.53 1.07; N -2.52 8.47 0.22; O -1.56 8.53 1.27; N 6.46 0.95 0.88; O 7.86 1.09 1.38; N 7.61 5.42 0.57; O 7.04 4.26 1.05"}}, {"copies": 9, "per_nm²": 7.2, "mean_of_all_copies_eV": {"rev-vdW-DF2": -2.57, "r²SCAN+rVV10": -2.62, "optB88-vdW": -2.64, "RPBE": -1.7}, "in_rev-vdW-DF2": {"copies_by_their_bonds": {"N to 2 Si; O to 1 Si": 5, "N to 1 Si and 1 W; O to 1 Si": 2, "N to 2 Si and 1 W; O to 1 W": 1, "N to 3 Si and 1 W; O to 1 Si": 1}, "bonds_to_the_slab_Å": {"N–Si": "1.73 to 2.35", "N–W": "2.01 to 2.27", "O–Si": "1.68 to 1.76", "O–W": "2.10"}, "to_the_nearest_other_copy_Å": "2.59 to 2.96", "mean_bader_charge_e": -2.14, "work_function_eV": 5.93, "largest_move_of_a_slab_atom_Å": 1.41, "the_last_copy_is_bonded": "N to 3 Si and 1 W; O to 1 Si", "the_last_copy's_wavenumbers_cm-1": "272 346 506 549 680 811", "structure_Å": "N 4.92 7.16 0.54; O 5.07 8.35 1.40; N 10.40 3.24 0.92; O 10.13 4.59 1.47; N 3.27 3.67 0.91; O 4.59 3.33 1.37; N 0.00 1.37 1.22; O 1.36 1.69 1.60; N 0.68 6.95 0.82; O 2.06 6.53 0.98; N -2.35 8.51 0.12; O -1.43 8.46 1.23; N 6.42 1.00 0.91; O 7.74 1.25 1.52; N 7.49 5.51 0.50; O 6.95 4.33 0.99; N 7.34 8.20 -0.21; O 8.11 8.36 1.04"}}, {"copies": 10, "per_nm²": 8.0, "mean_of_all_copies_eV": {"rev-vdW-DF2": -2.39, "r²SCAN+rVV10": -2.45, "optB88-vdW": -2.46, "RPBE": -1.52}, "in_rev-vdW-DF2": {"copies_by_their_bonds": {"N to 2 Si; O to 1 Si": 4, "N to 1 Si and 1 W; O to 1 Si": 2, "N to 2 Si; O to 1 Si and 1 W": 2, "N to 3 Si and 1 W; O to 1 Si": 1, "N to 3 Si; O to 1 Si": 1}, "bonds_to_the_slab_Å": {"N–Si": "1.73 to 2.22", "N–W": "1.95 to 2.35", "O–Si": "1.67 to 1.75", "O–W": "2.27 to 2.30"}, "to_the_nearest_other_copy_Å": "2.70 to 2.74", "mean_bader_charge_e": -2.14, "work_function_eV": 5.97, "largest_move_of_a_slab_atom_Å": 1.36, "the_last_copy_is_bonded": "N to 3 Si; O to 1 Si", "the_last_copy's_wavenumbers_cm-1": "227 331 456 489 622 777", "structure_Å": "N 0.08 4.28 1.10; O 1.29 4.79 1.85; N 6.64 4.08 1.51; O 7.97 4.40 2.18; N 10.33 2.03 0.22; O 11.24 2.18 1.31; N 3.89 1.86 0.31; O 4.84 2.09 1.33; N 6.88 6.85 0.75; O 6.35 7.96 1.44; N 4.08 4.55 0.16; O 3.42 5.91 0.52; N 10.33 4.78 0.71; O 9.50 6.03 0.64; N 0.88 0.12 0.90; O 0.96 1.42 1.60; N 7.33 0.07 0.87; O 7.43 1.32 1.61; N 0.54 6.84 0.22; O 0.09 7.89 1.17"}}, {"copies": 12, "per_nm²": 9.6, "mean_of_all_copies_eV": {"rev-vdW-DF2": -2.18, "r²SCAN+rVV10": -2.2, "optB88-vdW": -2.24, "RPBE": -1.24}, "in_rev-vdW-DF2": {"copies_by_their_bonds": {"N to 2 Si and 1 W; O to 1 Si": 3, "N to 3 Si; O to 1 Si": 3, "N to 1 Si and 1 W; O to 1 Si": 2, "N to 2 Si; O to 1 Si": 2, "N to 3 Si and 1 W; O to 1 Si": 1, "N to 4 Si; O to 2 Si": 1}, "bonds_to_the_slab_Å": {"N–Si": "1.74 to 2.37", "N–W": "1.99 to 2.37", "O–Si": "1.69 to 2.10"}, "to_the_nearest_other_copy_Å": "2.38 to 2.60", "mean_bader_charge_e": -2.14, "work_function_eV": 5.8, "largest_move_of_a_slab_atom_Å": 1.2, "the_last_copy_is_bonded": "N to 3 Si; O to 1 Si", "the_last_copy's_wavenumbers_cm-1": "292 313 490 526 708 809", "structure_Å": "N 3.14 7.70 0.90; O 4.29 7.89 1.76; N 0.02 4.79 0.78; O 1.29 4.93 1.46; N 6.40 3.52 0.64; O 7.07 4.14 1.71; N 10.03 1.69 0.41; O 11.13 2.00 1.38; N 3.26 1.29 0.93; O 4.36 1.59 1.84; N -2.98 8.11 0.49; O -1.93 8.35 1.50; N 7.17 6.73 0.56; O 6.84 7.99 1.24; N 3.67 3.93 0.33; O 3.66 5.05 1.24; N 10.50 4.22 0.11; O 9.75 5.17 1.07; N 0.98 0.92 0.21; O 0.82 2.05 1.22; N 7.50 0.36 0.21; O 7.02 1.18 1.30; N 0.88 7.20 0.18; O 0.55 8.24 1.16"}}], "denser_layers": "With 16 copies DFT's relaxations left no such layer: a copy rose out of contact with the slab (1 start); two copies came within bonding distance (1 start). So the last row is where the search ended, and a real layer may saturate before or after it.", "lower_structures": ["In rev-vdW-DF2, with 8 in the cell, a start in which a copy broke up ended 2.15 eV a cell lower, so that layer is at best metastable.", "In rev-vdW-DF2, with 9 in the cell, a start in which a copy broke up ended 5.06 eV a cell lower, so that layer is at best metastable.", "In rev-vdW-DF2, with 12 in the cell, a start in which a copy broke up ended 4.15 eV a cell lower, so that layer is at best metastable."], "doubts": ["Some of these results are doubtful; see the notes after them."], "notes_on_the_results": {"doubts": ["With 4, 6, 8, 9, 10, 12 in the cell, atoms of the slab move by up to 1.4 Å, which the listed structures don't show. So those energies include a lifting of atoms or a rebuilding of the face, which wasn't searched for itself. They can lie several eV a cell above the lowest, so no further copy's energy is listed between such a row and the next."]}, "run_times": ["a search for a fragment's layers with the learned potential PET-MAD (120 atoms): 4,782 s on 16 vCPUs (AMD EPYC).", "anneals by molecular dynamics, and relaxations with a learned potential, and not DFT, 8 runs (86 to 116 atoms): 56 to 113 s each on one shared H100.", "relaxations with a learned potential, and not DFT, 8 runs (86 to 116 atoms): 1 to 4 s each on one shared H100.", "rev-vdW-DF2 relaxation of a slab in our DFT code, 31 runs (84 to 116 atoms): 26 to 387 s each on 16 vCPUs (AMD EPYC, Intel Xeon).", "rev-vdW-DF2 single point on a slab in our DFT code, with a search for lower electronic states, 9 runs (84 to 108 atoms): 16 to 357 s each on 16 vCPUs (AMD EPYC).", "r²SCAN+rVV10 single point on a slab in our DFT code, with a search for lower electronic states, 8 runs (84 to 108 atoms): 82 to 177 s each on 16 vCPUs (AMD EPYC).", "optB88-vdW single point on a slab in our DFT code, with a search for lower electronic states, 8 runs (84 to 108 atoms): 29 to 57 s each on 16 vCPUs (AMD EPYC).", "RPBE single point on a slab in our DFT code, with a search for lower electronic states, 8 runs (84 to 108 atoms): 19 to 52 s each on 16 vCPUs (AMD EPYC).", "rev-vdW-DF2 force constants of an adsorbate by finite differences in our DFT code, 7 runs (86 to 108 atoms): 180 to 245 s each on 16 vCPUs (AMD EPYC)."]}